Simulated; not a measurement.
{"formula": "Sc3SbSe2", "space_group": "C2/c", "property": "Mössbauer parameters", "of": {"nucleus": "121Sb"}, "method": {"name": "r²SCAN", "program": "dft", "known_error": "In our tests its isomer shifts missed 16 measured ones by 0.5 mm/s on average, and its quadrupole couplings missed 83 measured ones of various elements, three of them Sb's, by 10% in the median."}, "notes": ["The parameters are for atoms at rest. Velocities are for the γ ray of 37.13 keV. The coupling is eQVzz, for the ground level's tabulated quadrupole moment Q of −543 mb (Stone, IAEA, INDC(NDS)-0833, 2021).", "The isomer shift is against InSb, from the density at the nucleus by a straight line that is fitted to the measured shifts of 16 sites. In our tests that line put InSb itself at +0.47 mm/s, and not at zero. How well it ranks similar crystals hasn't been tested.", "Spin–orbit coupling is left out, which can move the gradients at and beside Sb. In our tests it moved some heavy elements' by next to nothing, and Bi's in Bi₂Se₃ by over half."], "caution": "Some of these results are doubtful; see the notes after them.", "structure": {"cell": {"a": 6.871, "b": 11.901, "c": 6.866, "beta": 109.44}, "sites": [["Sc", "4c", 0.25, 0.25, 0], ["Sc", "8f", 0.2337, 0.0888, 0.4966], ["Sb", "4e", 0, 0.5791, 0.25], ["Se", "4e", 0, 0.2537, 0.25], ["Se", "4e", 0, 0.9161, 0.25]], "relaxed_in": "r²SCAN", "starting_structure": "a calculated one from the Alexandria database"}, "values": {"sites": {"Sb": {"isomer_shift_mm_per_s": 1.61, "quadrupole_coupling_mm_per_s": -0.57, "Vzz_1e21_V_per_m2": 1.3, "asymmetry": 0.04, "Vzz_axis": "at 80° to its shortest bond (to Sc)"}}}, "ground_state": {"method": "r²SCAN", "program": "dft", "energy_above_hull_meV_per_atom": 42, "magnetic_order": "none"}, "notes_on_the_results": {"notes": ["At Sb, a coarser mesh of k-points changes the quadrupole coupling by 0.03 mm/s.", "By Löwdin's projections, Sb's valence shell holds 1.57 s and 4.14 p electrons, of which the p orbital along the axis of Vzz holds 1.37 electrons, and the two across it 1.38 each on average. These counts move charge from anions to cations, so they compare only between sites with like neighbours, and to about 0.03 electron. In our tests an imbalance of under 0.2 electron followed the gradient poorly. In a few test crystals an s electron was worth about −19 mm/s of shift, and a p electron +1."]}, "run_times": {"this_property": ["r²SCAN single point with electric field gradients, 2 runs (12 atoms): 11 s (7×7×7 k-mesh) and 32 s (768 k-points) on 16 vCPUs (AMD EPYC).", "r²SCAN single point (12 atoms, 7×7×7 k-mesh): 19 s on 16 vCPUs (AMD EPYC).", "Together these used 17 vCPU-minutes."]}}